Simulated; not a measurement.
{"formula": "ZnPdGaO4", "space_group": "C2/m", "property": "band gap", "method": {"name": "HSE06, without phonons or spin–orbit coupling", "program": "dft", "known_error": "In our one test on a magnet of a 4d or 5d metal HSE06's gap was about 2 eV wider than the measured one, and in 44 magnetic insulators of 3d metals it missed by 0.7 eV on average."}, "notes": ["Whether the gap is direct is judged in the zone of the magnetic cell, which is twice as large as the crystal's primitive cell and folds its bands.", "The remaining notes are on the crystal's structure and ground state.", "Without a U, r²SCAN can turn an insulating oxide or halide with moments into a metal.", "r²SCAN can give a metal moments that are too large, or that the real one lacks, and can choose the wrong order."], "caution": "Some of these results are doubtful; see the notes after them.", "values": {"band_gap_eV": 1.22, "gap_type": "indirect", "least_direct_gap_eV": 1.51, "sizes_of_the_largest_moments_within_atomic_spheres_μB": {"Pd": 0.56, "O": 0.27}}, "structure": {"cell": {"a": 10.256, "b": 6.074, "c": 6.03, "beta": 125.04}, "sites": [["Zn", "4i", 0.3789, 0, 0.6223], ["Pd", "4e", 0.25, 0.25, 0], ["Ga", "2a", 0, 0, 0], ["Ga", "2c", 0, 0, 0.5], ["O", "4i", 0.2276, 0, 0.7138], ["O", "4i", 0.236, 0, 0.2144], ["O", "8j", 0.0091, 0.2236, 0.7611]], "relaxed_in": "r²SCAN", "starting_structure": "a calculated one from the Alexandria database"}, "ground_state": {"method": "r²SCAN", "program": "dft", "energy_above_hull_meV_per_atom": 84, "band_gap_eV": 0.0, "magnetic_order": "antiferromagnetic"}, "notes_on_the_results": {"notes": ["HSE06 can hold up moments and open a false gap in a compound of a 4d or 5d metal that is really a metal, as many ruthenates and molybdates are.", "The structure was relaxed as a metal's, since r²SCAN leaves it no gap.", "The remaining notes are on the crystal's structure and ground state.", "The crystal's relaxation began in space group Imma with 14 atoms in the primitive cell, and didn't keep that symmetry."]}, "run_times": {"this_property": ["HSE06 single point with band energies, 2 runs (28 atoms, 63 k-points, bands at 5 k-points, spin-polarised): 79 to 83 s each on 32 vCPUs (AMD EPYC)."]}}